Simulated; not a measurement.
{"defect": "a vacancy of O", "place": "3.6 Å from the electrode's outer plane at interface 2, in the amorphous SiO₂", "stack": "amorphous SiO₂ between Mo(110) electrodes with 1.8 more O per nm²", "series": ["A vacancy of O, in a stack of amorphous SiO₂ between Mo(110) electrodes with 1.8 more O per nm², by its depth"], "model": "The clean cell has 210 atoms and an area of 112 Å², with sides of 10.3 and 10.9 Å. It repeats the electrode and the oxide with no vacuum, so it's a shorted capacitor with two interfaces, whose outer planes of metal are 19.5 Å apart. The electrode is 5 atomic planes of bcc Mo(110). It has r²SCAN's lattice. The oxide has 2 O atoms beyond its formula for each interface. The learned potential PET-MAD melted the oxide and cooled it over 19 ps to its bulk's density, with springs that kept the electrode whole, the silica fully bonded and the layers from mixing. r²SCAN took the lowest of 2 such stacks, tried 14 local disturbances on it (none of the last round lowered it by over 0.06 eV), and relaxed its atoms and period. It is one model, and a real interface has many structures. A barrier comes from a straight line through the oxide's inner potentials, extended towards the metal, though in a glass they can bend. ", "method": "Plane-wave PAW DFT in our DFT code, with waves that fade out about a cutoff of 510 eV and end at 561, a shifted 2×2×1 k-mesh and 0.2 eV of Gaussian smearing, extrapolated to none. The meta-GGA r²SCAN and the screened hybrid HSE06 each relaxed all the atoms, and the meta-GGA LAK is a single point on r²SCAN's structures. Each functional's last run had a search for lower electronic states, and a free spin unless a note says otherwise. A hybrid gives the oxide the widest gap of these, and is the least suited to the metal. The learned potential PET-MAD relaxed 15 starts at this site. r²SCAN relaxed 3 of the resulting forms and the unrelaxed site, and then the lowest with its ions moved as for a higher and a lower charge. HSE06 began from r²SCAN's lowest, from any near rival of another charge, from the unrelaxed site, and with those moves if a level lay near the Fermi level. Before r²SCAN's lowest form was chosen, another learned potential relaxed 64 distortions of the best so far, and r²SCAN relaxed 3 of the new forms that it gave. The lattice is the clean stack's. Every formation energy includes r²SCAN's step to a 4×4×1 mesh, which is −0.02 eV. The oxide's band edges are its bulk's in the same functional, lined up by the potential at its inner atoms. A glass's lie in the tails of its bands. The cell is neutral, so any charge on the defect comes from the electrodes, whose Fermi level sets it. Every value is for this cell's 8.9 × 10¹³ defects per cm², with no correction to a lone defect. Inside the oxide that density favours smaller charges, lowers a positive defect's levels and raises a negative one's. No value has vibrations or temperature.", "known_errors": "Against 10 measured barriers for electrons, in stacks with stoichiometric interfaces, HSE06 was 1.34 eV off on average (42% of their size), mostly too low. That failed our check, as it did no better between like cases than predicting no change. Against 8 measured barriers for electrons, in stacks with oxidised interfaces, HSE06 was 0.80 eV off on average (25% of their size), mostly too low. That failed our check, as it did no better between like cases than predicting no change. A defect's shift of the barrier had the measured sign in 9 of 9 cases in HSE06, as a median over sites, though 7 of those medians were under 0.1 eV. No formation energy or size of a shift was checked. Where this model's barriers differ from a real gate's, a defect inside the oxide can take another charge there, and its energy differs by about its charge times that. In r²SCAN, doubling the cell's area (at one k-point) lowered the formation energies of charged defects inside the oxide by 0.07 to 0.21 eV in HfO₂ (four cases, averaging 3.5% of their mean size) and by 0.4 to 0.5 eV in SiO₂ (three, 23%). It moved two in amorphous Al₂O₃ by −0.1 and +0.7 eV, the second of which had rebuilt the small cell's glass, and two at an interface by up to 0.06 eV. A harder search, from other random starts, agreed within 0.02 eV in 22 of 23 sampled cases, and lowered one O vacancy in a glass by 1.4 eV (23%). Both used only PET-MAD. Further starts from another learned potential lowered 5 of 50 cases by over 0.1 eV, by a median of 0.4 eV (19%) and up to 4.8, and the method says whether this case had those. No search annealed, so a lower form can still be missed, above all in a glass.", "notes": ["In HSE06 the bonding also changed over 5 Å from the defect (Mo11–O122), which is particular to this model, and the bands' shifts include that dipole.", "The barrier's shift is this form's, and not the defect's in general. In r²SCAN another form, in which no atom has left its site, is 0.46 eV higher, and at this cell's density shifts it by +0.16 eV instead of +0.00."], "conventions": "A formation energy exchanges atoms with O₂ molecules. Edges and peaks count from the Fermi level, and the near atoms' places from the defect, with z rising through the oxide from interface 1 to 2. The barrier runs from the Fermi level to the oxide's conduction edge, and HSE06's is for its own relaxed stack. The bands' shift fades towards a far electrode because the two are shorted. The barrier's shift follows that of the bands back to the nearer interface, and a positive one raises the electrode's effective work function. A peak is one in the density of Kohn–Sham states on the oxide's atoms near the defect, between −5 and +2.8 eV, and isn't a charge transition level. An orbital of both spins that lay wholly on those atoms would count as two states. The energy of moving this site's O atom elsewhere is the vacancy's formation energy plus that of the O in its new place, in a separate cell with r²SCAN's structure, so the two don't interact. A negative scavenging energy means that the electrode's interior would take it.", "the_site_in_the_clean_stack_in_r²SCAN": [{"atom": "O209", "bonds_angstrom": ["Si 1.63", "Si 1.66"], "bader_charge": -1.69}], "formation_energy_eV": {"HSE06": 5.14, "LAK": 5.25, "r²SCAN": 5.27}, "scavenging_energies_eV": {"between the electrode's inner atoms": {"HSE06": 4.53, "LAK": 4.23, "r²SCAN": 4.31}}, "electron_barrier_of_the_clean_interface_eV": {"HSE06": 2.78, "LAK": 2.32, "r²SCAN": 2.56}, "shift_of_that_barrier_eV": {"HSE06": 0.05, "LAK": 0.03, "r²SCAN": 0.0}, "agreement_of_the_functionals": {"formation_energy": "the same sign in all, with a spread of 0.13 eV, or 2% of its mean size", "shift_of_the_barrier": "within 0.02 eV of zero in some, with a spread of 0.05 eV"}, "relaxed_structure": {"HSE06": {"bonds_angstrom": {"Si160": {"O204": 1.63, "O134": 1.64, "O143": 1.65, "Si137": 2.52}, "Si137": {"O195": 1.69, "O210": 1.76, "Si160": 2.52, "Mo14": 2.61}}, "distances_across_the_vacancy_angstrom": {"Si160–Si137": {"now": 2.52, "clean": 3.14}}, "new_bonds_between_host_atoms_angstrom": {"Mo6–O149": 2.08, "Mo16–O124": 2.4, "Si86–O149": 1.75, "Si137–Si160": 2.52}, "broken_bonds_angstrom": {"Mo9–O149": 3.11, "Mo11–O122": 2.79}, "largest_move_of_a_host_atom_angstrom": {"within 5 Å": 1.23, "beyond": 0.47}, "near_atoms_angstrom": {"Si160": [-0.48, -0.28, -1.19], "Si137": [-0.47, 0.54, 1.19], "O143": [-0.65, 1.15, -1.99], "O195": [-0.02, 2.17, 1.17], "O204": [-1.85, -1.15, -1.21], "O134": [0.47, -1.23, -2.14], "O210": [-2.21, 0.73, 1.24], "O91": [1.9, 1.18, -1.73], "Si189": [0.63, 2.15, -2.1], "Si203": [3.01, 1.28, -0.59], "O111": [3.38, -0.13, 0.11], "O90": [2.5, 2.24, 0.63], "O159": [0.6, 3.31, -0.97], "Mo14": [0.34, -0.31, 3.52], "Si86": [1.27, 3.35, 0.55], "Si162": [-3.61, 1.13, 0.52], "Si82": [-3.4, -0.91, -1.56]}}, "r²SCAN": {"bonds_angstrom": {"Si160": {"O204": 1.63, "O134": 1.64, "O143": 1.65, "Si137": 2.52}, "Si137": {"O195": 1.69, "O210": 1.76, "Si160": 2.52, "Mo14": 2.62}}, "distances_across_the_vacancy_angstrom": {"Si160–Si137": {"now": 2.52, "clean": 3.12}}, "new_bonds_between_host_atoms_angstrom": {"Mo6–O149": 2.09, "Mo7–O154": 2.32, "Mo16–O124": 2.42, "Si86–O149": 1.75, "Si137–Si160": 2.52}, "broken_bonds_angstrom": {"Mo9–O149": 3.11}, "largest_move_of_a_host_atom_angstrom": {"within 5 Å": 1.21, "beyond": 0.45}}}, "other_minima_without_the_electronic_search": {"HSE06": [{"eV_higher": 0.31}], "r²SCAN": [{"eV_higher": 0.46}, {"eV_higher": 0.5}]}, "electrons": {"HSE06": {"oxide_edges_nearest_the_defect_in_the_clean_stack_eV": {"valence": -4.67, "conduction": 2.8}, "those_edges_as_the_layer_of_defects_shifts_them_eV": {"valence": -4.66, "conduction": 2.81}, "peaks_that_it_adds_in_that_gap": [{"eV": -4.46, "state": "filled", "states_on_the_near_atoms": 1.0, "mostly_on": ["O90", "Si137", "O159", "O195"]}, {"eV": -2.41, "state": "filled", "states_on_the_near_atoms": 0.4, "mostly_on": ["Si160", "Si137", "O195"]}], "bader_electrons_gained_by_the_electrode": -0.04, "bader_charges": {"Si160": 2.44, "Si137": 1.37}, "their_changes_from_the_clean_stack": {"Si160": -0.9, "Si137": -0.68}, "spin_on_the_near_atoms_muB": 0.0, "shift_of_the_oxide's_bands_eV_by_distance_from_that_interface": {"4 Å": 0.01, "8 Å": 0.03, "10 Å": 0.0, "13 Å": -0.01, "16 Å": 0.0}}, "LAK": {"oxide_edges_nearest_the_defect_in_the_clean_stack_eV": {"valence": -3.89, "conduction": 2.33}, "those_edges_as_the_layer_of_defects_shifts_them_eV": {"valence": -3.87, "conduction": 2.35}, "peaks_that_it_adds_in_that_gap": [{"eV": -2.1, "state": "filled", "states_on_the_near_atoms": 0.4, "mostly_on": ["Si160", "Si137", "O195", "O143"]}], "bader_electrons_gained_by_the_electrode": -0.06, "bader_charges": {"Si160": 2.46, "Si137": 1.33}, "their_changes_from_the_clean_stack": {"Si160": -0.92, "Si137": -0.69}, "spin_on_the_near_atoms_muB": 0.0, "shift_of_the_oxide's_bands_eV_by_distance_from_that_interface": {"4 Å": 0.01, "8 Å": 0.03, "10 Å": 0.02, "13 Å": 0.03, "16 Å": 0.02}}, "r²SCAN": {"oxide_edges_nearest_the_defect_in_the_clean_stack_eV": {"valence": -3.79, "conduction": 2.58}, "those_edges_as_the_layer_of_defects_shifts_them_eV": {"valence": -3.79, "conduction": 2.58}, "peaks_that_it_adds_in_that_gap": [{"eV": -2.07, "state": "filled", "states_on_the_near_atoms": 0.4, "mostly_on": ["Si160", "Si137", "O195", "O143"]}], "bader_electrons_gained_by_the_electrode": -0.06, "bader_charges": {"Si160": 2.45, "Si137": 1.36}, "their_changes_from_the_clean_stack": {"Si160": -0.9, "Si137": -0.7}, "spin_on_the_near_atoms_muB": 0.0, "shift_of_the_oxide's_bands_eV_by_distance_from_that_interface": {"4 Å": -0.01, "8 Å": 0.02, "10 Å": 0.0, "13 Å": 0.02, "16 Å": 0.02}}}, "in_a_second_code": {"about": "r²SCAN single points in VASP at 600 eV, on the same structures and 2×2×1 mesh, with and without spin, and with its own molecules' energies and our DFT code's step to the denser mesh.", "formation_energy_eV": 5.27, "shift_of_the_barrier_eV": 0.0}, "run_times": ["search of the defect's forms with the learned potential PET-MAD, 3 runs (209 to 211 atoms): 148 to 324 s each on 16 vCPUs (AMD EPYC, Intel Xeon).", "relaxation with r²SCAN in our DFT code, 28 runs (209 to 211 atoms): 91 to 922 s each on 16 vCPUs (AMD EPYC, Intel Xeon).", "single point with r²SCAN in our DFT code, 8 runs (209 to 211 atoms): 235 to 2,117 s each on 16 vCPUs (AMD EPYC, Intel Xeon).", "relaxations with a learned potential, and not DFT, 3 runs (209 to 211 atoms): 7 to 10 s each on one shared H100.", "single point with HSE06 in our DFT code, 4 runs (209 to 211 atoms): 164 to 191 s each on one H200.", "relaxation with HSE06 in our DFT code (210 atoms): 43 s on one H100.", "relaxation with HSE06 in our DFT code, 3 runs (209 to 210 atoms): 24 to 71 s each on one H200.", "single point with LAK in our DFT code, 4 runs (209 to 211 atoms): 1,260 to 3,128 s each on 16 vCPUs (AMD EPYC, Intel Xeon).", "survey of an interstitial's places with the learned potential PET-MAD, 2 runs (211 atoms): 78 to 100 s each on 16 vCPUs (Intel Xeon).", "single point with PBEsol in our DFT code, 3 runs (210 to 211 atoms): 340 to 756 s each on 16 vCPUs (AMD EPYC).", "single point with HSE06 in our DFT code (211 atoms): 387 s on one H100."]}